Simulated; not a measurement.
{"formula": "Ba3Sr3Sb2N2", "space_group": "P6_3/mmc", "property": "self-trapping of a carrier as a small polaron", "of": {"carrier": "hole"}, "method": {"name": "r²SCAN+rVV10 supercell at one k-point, searched from several distortions in PBEsol, with the carrier's self-interaction avoided by taking its energy from an orbital of the distorted, neutral cell and its forces from a run with a twentieth of it", "program": "VASP 6.6.1, with our DFT code for the permittivities", "known_error": "In 34 cases in oxides and halides, of which only three were free holes, it agreed with measurement on whether a carrier traps itself."}, "notes": ["A starting distortion around a single atom was calculated for N and Sb, and for no other element.", "Only a few of the crystal's bonds and sites were distorted, so a trap elsewhere isn't ruled out.", "The values leave out spin–orbit coupling.", "The remaining notes are on the crystal's structure and ground state.", "Without spin–orbit coupling, a narrow gap in r²SCAN+rVV10 of a compound of Sb, Te, Hg or Tl can be too wide as well as too narrow."], "values": {"trapping_energy_eV": 0.0}, "structure": {"cell": {"a": 7.428, "c": 12.553}, "sites": [["Ba", "6h", 0.8277, 0.6554, 0.25], ["Sr", "6g", 0.5, 0, 0], ["Sb", "2a", 0, 0, 0], ["Sb", "2c", "1/3", "2/3", 0.25], ["N", "4f", "1/3", "2/3", 0.6147]], "relaxed_in": "r²SCAN+rVV10", "starting_structure": "a calculated one from the Materials Project"}, "ground_state": {"method": "r²SCAN+rVV10", "program": "our DFT code", "energy_above_hull_meV_per_atom": 12, "magnetic_order": "none"}, "notes_on_the_results": {"notes": ["The supercell has 60 atoms, and its images lie 12.6 Å apart. In that cell, at one mean-value k-point, away from Γ, VASP relaxed three starting distortions with PBEsol, in which none bound the hole, and then the likeliest of them with r²SCAN+rVV10. In r²SCAN+rVV10, at that k-point, the undistorted cell's highest filled orbital is 61% on N, 20% on Sb, 11% on Ba and 8% on Sr, counting only what lies within spheres about the atoms.", "No self-trapped hole was found. From the likeliest starting structure it spread too far to count as localised in both functionals, even when the forces that it exerts on the atoms were artificially increased. So the trapping energy is given as 0. A large polaron, wider than the cell, isn't ruled out."]}, "run_times": {"this_property": ["Our DFT code, r²SCAN single point, 2 runs (20 atoms): 14 s (18 k-points) and 14 s (75 k-points) on 4 vCPUs (Intel Xeon 6975P-C).", "Our DFT code, r²SCAN single point with band energies, 2 runs (20 atoms, 75 k-points): 14 s (bands at 3 k-points) and 87 s (bands at 48 k-points) on 4 vCPUs (Intel Xeon).", "Our DFT code, r²SCAN DFPT Γ-point phonons, permittivity and Born charges with their ground state (20 atoms, 75 k-points, further k-points of its own for the field's response): 6.2 min on 16 vCPUs (Intel Xeon).", "pydefect, finite-size charge corrections: 3 s on 4 vCPUs (AMD EPYC)."]}}